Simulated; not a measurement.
{"formula": "TlNiTc2O8", "space_group": "C2/m", "property": "plasma frequency and Fermi velocity", "method": {"name": "r²SCAN+U (U = 2.4 eV on Ni)", "program": "The DFT code and BoltzTraP2 26.3.1", "known_error": "In our tests on 28 metals, its plasma frequencies missed the measured ones by 13% in the median and were mostly too high, most of all in the magnets Fe and FeSn, at 1.7 and 2.6 times the measured."}, "notes": ["BoltzTraP2 interpolated the bands from 2288 irreducible k-points. The sums over the Fermi surface are at 300 K, without spin–orbit coupling. The plasma frequency is Drude's, unscreened. All electrons are taken to have one mean free path λ, which isn't calculated. Correlations that make electrons heavier are left out.", "These figures depend on the U, and this method can leave a real Mott insulator metallic.", "These are the figures of the magnetic order that is given, and can change much with that order.", "The remaining notes are on the crystal's structure and ground state.", "r²SCAN+U can choose the wrong magnetic order, or give one to a crystal that really has none."], "caution": "The crystal's structure or ground state is in some doubt; see the notes after the results.", "values": {"plasma_frequency_eV": 0.78, "rms_fermi_velocity_1e5_m_per_s": 1.16, "resistivity_times_mean_free_path_1e-16_ohm_m2": 101, "lowest_plasma_frequency_eV": 0.57, "highest_plasma_frequency_eV": 1.06, "resistivity_times_mean_free_path_along_best_axis_1e-16_ohm_m2": 58.6, "resistivity_times_mean_free_path_along_worst_axis_1e-16_ohm_m2": 170, "spin_polarisation_of_current_percent": -100}, "structure": {"cell": {"a": 8.817, "b": 5.719, "c": 7.913, "beta": 96.16}, "sites": [["Tl", "2a", 0, 0, 0], ["Ni", "2c", 0, 0, 0.5], ["Tc", "4i", 0.3797, 0, 0.7053], ["O", "4i", 0.227, 0, 0.5478], ["O", "4i", 0.3143, 0, 0.9019], ["O", "8j", 0.0093, 0.2493, 0.3153]], "relaxed_in": "r²SCAN+U (U = 2.4 eV on Ni)", "starting_structure": "a calculated one from the Alexandria database"}, "ground_state": {"method": "r²SCAN+U", "program": "dft", "energy_above_hull_meV_per_atom": 57, "magnetic_order": "ferromagnetic"}, "notes_on_the_results": {"notes": ["The plasma frequency is 1.06 eV along b, 0.61 at 20° from the normal to the ab plane and 0.57 at 19° from [10−1], with a root mean square of 0.78.", "The resistivity times λ is 58.6 × 10⁻¹⁶ Ω m² along b, 147 at 16° from the normal to the ab plane and 170 at 16° from a, with a harmonic mean of 101.", "The mean plasma frequency is 0.00 eV for the majority spin and 0.78 eV for the minority spin, which add in squares. In these sums the two spins have 0.00 and 0.29 states per eV and atom. With one relaxation time, the current's spin polarisation is 100%, in favour of the minority spin.", "The remaining notes are on the crystal's structure and ground state.", "The ground state's Fermi level lies about 0.3 eV above a gap of about 2.5 eV, with 1 electron between them for every 12 atoms.", "The crystal comes out as a metal with its U, which suits insulators: a U favours moments, and an order of charges or orbitals that would open a gap can be missed."]}, "run_times": {"this_property": ["r²SCAN+U single point with band energies, 9 runs (12 atoms, 480 k-points, spin-polarised): from 38 s (bands at 320 k-points) to 2.1 min (bands at 763 k-points) on 16 vCPUs (Intel Xeon), summing to 11 min.", "BoltzTraP2, band interpolation and Boltzmann transport, 4 runs (12 atoms, 6 bands): from 4 s (113 irreducible k-points) to 23 s (2,288 irreducible k-points) on 4 vCPUs (Intel Xeon), summing to 36 s.", "Together these used 3.0 vCPU-hours."]}}